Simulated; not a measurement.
{"formula": "Rb2ZnH4", "space_group": "Pnma", "property": "doping limits", "method": {"name": "r²SCAN supercells of the charged native defects, at one k-point, corrected for their size, and set against HSE06's band edges", "program": "VASP 6.6.1, with our DFT code for the band edges and the permittivity, and pydefect 0.10.1 for the correction", "known_error": "Where two crystals' limits differed by 0.75 eV or more, the one with the lower value had reached the higher measured carrier density in 26 of 26 p-type pairs, mostly against three oxides, and 36 of 47 n-type ones, and in wide gaps the limits can be too hopeful by 0.7 eV or more."}, "notes": ["The limits are from vacancies of Rb, Zn and H; the vacancy of a whole ZnH₄ ion; interstitial Rb, Zn and H; the antisites Rb on H, Zn on H, Zn on Rb and H on Zn. Net charges are in brackets, with any spin. With its electrons paired, each is taken at its usual charges, or, if it has none, at growing charges of both signs, up to one that is too great for it, and beyond 4 only as far as its ions' full charges lead. Unpaired electrons are tried where one of those states has a level for them. A listed state needn't be the defect's stable one anywhere in the gap, and at a high charge may include carriers that the host traps beside it. No molecular ion was calculated as an interstitial. The supercell has 56 atoms, and its images lie 10.1 Å apart. There, at one mean-value k-point, away from Γ, VASP relaxed 66 defect structures with PBEsol, and then, with r²SCAN, each defect's best at each charge that it held. A relaxation stops, often at its first step in the second functional, once it is predicted to gain under 4 meV more in the first or 8 meV in the second, and that gain is counted. One that runs out of steps may have up to 50 meV left. The size correction (after Kumagai and Oba) uses a static permittivity of 6.5 to 7.2 by axis.", "A limit is the Fermi level at which the first of these native defects costs nothing, and says nothing of whether a dopant dissolves or is shallow.", "The remaining notes are on the crystal's structure and ground state.", "The gap in r²SCAN is typically 20 to 30% too narrow, by our tests."], "values": {"host_band_gap_eV": 5.19, "p_type_limit_above_valence_band_eV": 2.93, "n_type_limit_below_conduction_band_eV": 0.56, "growth_for_these_limits": "the one that needs the least gas"}, "structure": {"cell": {"a": 8.142, "b": 5.997, "c": 10.55}, "sites": [["Rb", "4c", 0.0172, 0.25, 0.185], ["Rb", "4c", 0.3407, 0.25, 0.9045], ["Zn", "4c", 0.2578, 0.25, 0.5825], ["H", "4c", 0.1949, 0.25, 0.4337], ["H", "4c", 0.459, 0.25, 0.5937], ["H", "8d", 0.1835, 0.0261, 0.652]], "relaxed_in": "r²SCAN", "starting_structure": "a calculated one from the Materials Project"}, "ground_state": {"method": "r²SCAN", "program": "our DFT code", "energy_above_hull_meV_per_atom": 0, "magnetic_order": "none"}, "notes_on_the_results": {"notes": ["Aligned by the mean electrostatic potential, HSE06's valence-band top lies 0.47 eV below r²SCAN's, and its conduction-band bottom 0.14 eV above r²SCAN's, whose gap is 4.58 eV with the supercell's settings. The chemical potentials are bounded by the crystal's competing phases, calculated in our DFT code with r²SCAN at 0 K, and by H₂ at 1000 K and 1 bar, with free energies from CODATA and the NIST-JANAF tables. Any lower form of its own formula is ignored.", "p-type limit: 2.93 eV, counted from the valence-band top into the gap. With the Fermi level there, the ZnH₄ vacancy (+, spin 1/2) costs nothing. This is with chemical potentials, counted from the elements at 0 K, of 0.00 eV for Rb, −0.09 eV for Zn and −0.55 eV for H, in equilibrium with elemental Rb and solid RbZn₁₃ from the Materials Project. By these energies the crystal can't form from H₂ at 1000 K and 1 bar (−0.71 eV for H), so the growth that needs the least of that gas is taken, whether or not it is the best. For p-type doping it is usually the worst.", "In that growth, with the Fermi level at the valence-band top, the formation energies, in the order in which the donors would pin it, are −2.93 eV for the ZnH₄ vacancy (+, spin 1/2), −5.31 eV for the ZnH₄ vacancy (2+), −2.19 eV for the H vacancy (+), −3.79 eV for Rb on H (2+), −4.21 eV for Zn on H (3+), −1.39 eV for Zn on H (+), −1.24 eV for interstitial Rb (+), −2.33 eV for Zn on H (2+, spin 1/2), −1.12 eV for Rb on H (+, spin 1/2), −1.01 eV for interstitial H (+), −2.02 eV for interstitial Zn (2+), −0.39 eV for Zn on Rb (+) and 0.32 eV for interstitial Zn (+, spin 1/2). For a lower form of Rb on H (2+), Rb on H (4+) and a lower form of Zn on H (3+) there is only a rough estimate from PBEsol, by which each would pin the Fermi level later. Around the ZnH₄ vacancy (+, spin 1/2), its 7 nearest Rb (at first 3.38 to 3.68 Å away) move by up to 0.2 Å outwards, counted from where the ion's middle was.", "n-type limit: 0.56 eV, counted from the conduction-band bottom into the gap. With the Fermi level there, the Rb vacancy (−) costs nothing. This is in the same growth.", "In that growth, with the Fermi level at the conduction-band bottom, the formation energies, in the order in which the acceptors would pin it, are −0.56 eV for the Rb vacancy (−), −0.27 eV for the H vacancy (−), −0.21 eV for the Zn vacancy (2−), 0.29 eV for interstitial H (−), 2.65 eV for Zn on H (3−), 1.81 eV for Zn on H (2−, spin 1/2), 0.99 eV for H on Zn (−), 1.67 eV for Zn on H (−) and 2.46 eV for the Zn vacancy (−, spin 1/2). Where a defect costs more at a greater charge, by these energies it never takes that charge with the Fermi level in the gap. Around the Rb vacancy (−), its 11 nearest H (at first 3.03 to 3.42 Å away) move about 0.2 Å outwards, and its 4 nearest Zn (at first 3.40 to 3.63 Å away) move about 0.15 Å outwards.", "HSE06 often falls short in a gap this wide. DD-RSH-CAM, a hybrid whose exact exchange follows the crystal's screening in r²SCAN, puts the band edges 6.9 eV apart, by our DFT code and without spin–orbit coupling. With its edges in place of HSE06's, the same defects would give a p-type limit of 4.02 eV and an n-type limit of 1.15 eV. In our tests on four oxides and nitrides, published n-type limits lay within about 0.2 eV of DD-RSH-CAM's, and three p-type ones between the two hybrids'.", "Interstitial Rb (2+) and Rb on H (3+) are left out, since each doesn't hold that charge here, and takes electrons from the valence band or from distant atoms. Rb on H (2−) and Rb on H (−) are left out, since each doesn't hold that charge here, and gives electrons to the conduction band or to distant atoms. Whether a defect holds a charge was tested only in PBEsol or r²SCAN, so a state that is left out might be held with the Fermi level between r²SCAN's band edge and HSE06's."]}, "run_times": {"this_property": ["Our DFT code, r²SCAN single point (28 atoms, 24 k-points): 13 s on 4 vCPUs (AMD EPYC).", "Our DFT code, HSE06 single point with band energies (28 atoms, 18 k-points, bands at 4 k-points): 2.6 min on 16 vCPUs (AMD EPYC).", "Our DFT code, r²SCAN single point with band energies (28 atoms, 54 k-points, bands at 4 k-points): 7 s on 16 vCPUs (AMD EPYC).", "Our DFT code, r²SCAN DFPT Γ-point phonons, permittivity and Born charges with their ground state (28 atoms, 24 k-points, further k-points of its own for the field's response): 58 s on 16 vCPUs (AMD EPYC).", "pydefect, finite-size charge corrections, 88 runs: 2 s each on 4 vCPUs, summing to 2.9 min.", "Our DFT code, r²SCAN DFPT permittivity and Born charges with their ground state (28 atoms, 24 k-points, further k-points of its own for the field's response): 19 s on 16 vCPUs (AMD EPYC).", "Our DFT code, RPA@r²SCAN dielectric matrix at one q-point with its ground state (28 atoms, 2 k-points, 2,149 empty bands, 100 eV screening cutoff): 1.7 min on 16 vCPUs (AMD EPYC).", "Our DFT code, DD-RSH-CAM single point (28 atoms, 18 k-points): 87 s on 16 vCPUs (AMD EPYC).", "Our DFT code, DD-RSH-CAM's screened stand-in single point with band energies (28 atoms, 18 k-points, bands at 4 k-points): 2.5 min on 16 vCPUs (AMD EPYC).", "Its runs, timed or not, include those on the perfect crystal, and any on an element, but not those behind its hull of competing phases."]}}